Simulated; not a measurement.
{"fragment": "cyclo[BBB]", "formula": "B3", "face": "Mo(110)", "about": "Part of a survey of atoms and small clusters of C, B, Si and P, some with N or O, which a precursor or co-reactant might leave in the thermal atomic layer deposition of Mo on itself. The slab was cut from the crystal at rev-vdW-DF2's lattice (a = 3.149 Å), and is 6.7 Å thick, with its lowest 50% of atoms held. In rev-vdW-DF2's tests of this slab with Cl, CO and an adatom, a finer k-mesh than the energies' moved an energy of adsorption by up to 0.03 eV (1.5%), a wider cell (where the site was the same) by 0.02 eV (0.8%), and more held layers by 0.02 eV (0.9%), where the percentages are of those energies' mean size. ", "method": "Plane-wave PAW DFT. rev-vdW-DF2 made the structures and vibrations, from starts that learned potentials proposed, and r²SCAN+rVV10, optB88-vdW and RPBE are single points on those structures. optB88-vdW is close kin to rev-vdW-DF2, so their agreement shows little, and RPBE has no dispersion, so it binds large fragments too weakly. A star marks what is adsorbed. Each fragment is alone in its cell on a clean face, where a film that grows is crowded and rough. Energies are electronic, with no zero-point energy unless they say so. The slab is Mo64, with its lowest 32 atoms held, in a cell of 1.12 nm² by 22.5 Å, with a dipole correction. Its k-mesh is 2×2 shifted for structures and 3×3 for energies, which are extrapolated from a Gaussian smearing of 0.2 eV. Each energy had a search for lower electronic states. rev-vdW-DF2's also tested for a magnet, and the other methods have spin only where it found one. Free molecules and solids were relaxed in rev-vdW-DF2 too, in cells and meshes of their own, and each method has one cutoff for them and the slab. Atoms count as bonded within 1.22 times the sum of their covalent radii plus 0.1 Å, and hollows of different stacking aren't told apart. Wavenumbers are with the slab held still, so by the reduced mass the stretch of a bond to one of its atoms is too low, by up to about half where that atom is much the lighter.", "search": "The learned potential PET-MAD relaxed 112 starts, which were made by docking it at random sites. It then tried 64 changes to the lowest. Another learned potential relaxed 144 more starts. DFT relaxed 3 of the proposed structures.", "known_errors": ["Against 9 binding energies of H, O and small molecules on Ru, Rh and Ir, derived from measurements, the mean absolute error was 0.33 eV (29% of the mean size) in rev-vdW-DF2, 0.49 (43%) in r²SCAN+rVV10, 0.33 (29%) in optB88-vdW and 0.29 (25%) in RPBE. In rev-vdW-DF2, all of them were too strong. RPBE's error is mostly that of NH₃ and two alkanes, which it binds too weakly or not at all. In rev-vdW-DF2, 7 differences between them of over 0.2 eV (0.61 on average) were 25% off, and 100% had the right sign. So rev-vdW-DF2 missed our pass mark (0.2 eV and 25%, with differences under 50% off and 85% right in sign). Trends between faces are barely tested. No measured case had a halogen, a precursor or a large ligand, or was on Mo or a compound.", "No measured case had B, Si, P, a bare cluster or a C–C scission, and the error in an energy of formation grows with each atom.", "A random 75 early fragments were searched again, about three times as hard and from another seed. In rev-vdW-DF2 that found a state over 0.1 eV lower (3% of a mean formation energy) in 6 of them, by at most 0.8 eV. The larger ones among them had had about 50 to 65 starts on PET-MAD, where later ones have 112."], "first_starts_that_became_something_else_on_PET-MAD": {"BBB*": 54}, "formation_energy_eV": {"reaction": "3 BH3(g) → cyclo[BBB]* + 4.5 H2(g)", "rev-vdW-DF2": -2.98, "r²SCAN+rVV10": -3.12, "optB88-vdW": -2.58, "RPBE": -2.33, "range": "0.79 eV, 29% of their mean size (0.54 eV without RPBE)", "signs": "agree"}, "formation_energy_per_atom_eV": {"rev-vdW-DF2": -0.99, "r²SCAN+rVV10": -1.04, "optB88-vdW": -0.86, "RPBE": -0.78}, "in_rev-vdW-DF2": {"bonded": "B to 2 Mo (×2); B to 3 Mo", "bonds_to_the_slab_Å": {"B1–Mo(s)": [2.15, 2.23], "B2–Mo(s)": [2.15, 2.23], "B3–Mo(s)": [2.25, 2.25, 2.33]}, "own_bonds_Å": {"B1–B2": 1.64, "B1–B3": 1.71, "B2–B3": 1.71}, "bader_charge_e": -1.24, "bader_charges_e": {"B1": -0.41, "B2": -0.41, "B3": -0.42}, "work_function_eV": {"clean": 4.84, "with_it": 4.95}, "d_band_centre_of_the_bonded_atoms_when_clean_eV": -0.21, "largest_move_of_a_slab_atom_Å": 0.18, "wavenumbers_cm-1": "237 271 409 474 508 527 663 775 928", "poses_and_their_eV_above_it_on_the_structures_mesh": [["B to 2 Mo (×2); B to 3 Mo", 0.0], ["B to 3 Mo; B to 2 Mo (×2)", 0.0], ["B to 3 Mo (×2)", 1.86]], "structure_Å": "B1 0.00 0.00 1.64; B2 0.94 1.34 1.64; B3 -0.75 1.53 1.53; Mo(s) -1.45 -0.01 0.04; Mo(s) 1.53 -0.08 0.02; Mo(s) 0.47 2.70 0.04; Mo(s) -2.25 2.60 0.11"}, "run_times": ["a search for a fragment's poses with the learned potential PET-MAD (67 atoms): 263 s on 16 vCPUs (Intel Xeon).", "relaxations with a learned potential, and not DFT (67 atoms): 16 s on one shared H100.", "rev-vdW-DF2 relaxation of a slab, 4 runs (64 to 67 atoms): 29 to 121 s each on 16 vCPUs (AMD EPYC, Intel Xeon).", "rev-vdW-DF2 single point on a slab, with a search for lower electronic states, 3 runs (64 to 67 atoms): 19 to 823 s each on 16 vCPUs (AMD EPYC, Intel Xeon).", "r²SCAN+rVV10 single point on a slab, with a search for lower electronic states, 2 runs (64 to 67 atoms): 123 to 409 s each on 16 vCPUs (AMD EPYC, Intel Xeon).", "optB88-vdW single point on a slab, with a search for lower electronic states, 2 runs (64 to 67 atoms): 37 to 49 s each on 16 vCPUs (AMD EPYC).", "RPBE single point on a slab, with a search for lower electronic states, 2 runs (64 to 67 atoms): 32 to 47 s each on 16 vCPUs (AMD EPYC).", "rev-vdW-DF2 force constants of an adsorbate by finite differences in the DFT code (67 atoms): 562 s on 16 vCPUs (Intel Xeon)."]}